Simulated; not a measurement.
{"formula": "CsAuSiS3", "space_group": "C2/m", "property": "Bader charges", "method": {"name": "r²SCAN+rVV10, with Bader's analysis of the density", "program": "our DFT code", "known_error": "In our tests on over 100 crystals, our DFT code's and VASP's mean charges of an element differed by 0.01 e in the median, and by about 0.3 e at most, in perchlorates, where our DFT code's match a calculation with all the electrons."}, "notes": ["Sites are numbered by element in the order of the structure's list, and are given only where an element's atoms differ by 0.05 e or more.", "A Bader charge is not an oxidation state: in a salt it's usually smaller, and in an alloy it also counts how the atoms share the space.", "Our own script averages the atoms' charges, and gives any maximum of the density on a bond between two like atoms of a non-metal or metalloid to those atoms.", "The values leave out spin–orbit coupling.", "The remaining notes are on the crystal's structure and ground state.", "The gap in r²SCAN+rVV10 is typically 20 to 30% too narrow, by our tests."], "values": {"mean_charges_e": {"Cs": 0.84, "Au": 0.03, "Si": 2.68, "S": -1.18}, "charges_of_unlike_sites_e": {"S1": -1.41, "S2": -1.07}, "mean_basin_volumes_Å3": {"Cs": 38.5, "Au": 31.1, "Si": 5.7, "S": 30.7}}, "structure": {"cell": {"a": 12.875, "b": 7.178, "c": 7.936, "beta": 113.75}, "sites": [["Cs", "4i", 0.1606, 0, 0.7528], ["Au", "4g", 0, 0.258, 0], ["Si", "4i", 0.4382, 0, 0.6144], ["S", "4i", 0.3807, 0, 0.3162], ["S", "8j", 0.1145, 0.248, 0.3096]], "relaxed_in": "r²SCAN+rVV10", "starting_structure": "a calculated one from the Alexandria database"}, "ground_state": {"method": "r²SCAN+rVV10", "program": "our DFT code", "energy_above_hull_meV_per_atom": 0, "magnetic_order": "none"}, "run_times": {"this_property": ["Our DFT code, r²SCAN+rVV10 single point with Bader charges (12 atoms, 120 k-points): 19 s on 16 vCPUs (Intel Xeon)."]}}